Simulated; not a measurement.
{"formula": "Ba2Cu2RhO6", "space_group": "C2/m", "property": "a calculation that gave no result", "of": {"calculation": "a fit to the energies of spin orders", "settings": {"transition": "Curie"}}, "method": {"name": "a fit to the energies of spin orders, for the crystal as relaxed in r²SCAN+U (U = 3 eV on Cu)", "program": "The DFT code for the ground state"}, "notes": ["The remaining notes are on the crystal's structure and ground state.", "r²SCAN+U can choose the wrong magnetic order, or give one to a crystal that really has none.", "Where Cu is beyond divalent, the gap and the moments can be false: r²SCAN with a U gave both to LaCuO₃, whose films are paramagnetic metals (Wang et al., arXiv:2504.07369, 2025).", "With a U, an order of the d orbitals can distort a crystal far more than it really does."], "caution": "The crystal's structure or ground state is in some doubt; see the notes after the results.", "structure": {"cell": {"a": 10.13, "b": 5.735, "c": 6.166, "beta": 119.29}, "sites": [["Ba", "4i", 0.2171, 0, 0.6786], ["Cu", "4i", 0.4237, 0, 0.2364], ["Rh", "2a", 0, 0, 0], ["O", "4i", 0.2205, 0, 0.1368], ["O", "8j", 0.0359, 0.2342, 0.2666]], "relaxed_in": "r²SCAN+U (U = 3 eV on Cu)", "starting_structure": "a calculated one from the Alexandria database"}, "ground_state": {"method": "r²SCAN+U", "program": "dft", "energy_above_hull_meV_per_atom": 107, "magnetic_order": "ferromagnetic", "kind_of_order_is_decided_in_this_method": false}, "notes_on_the_results": {"notes": ["The calculation in r²SCAN+U (U = 3 eV on Cu) gave no ordering temperature. The couplings were to be fitted to the energies of collinear orders. 15 runs were made, in cells of up to 22 atoms, of which 3 are left out, for moments that changed their sizes or directions. The k-meshes have 60 to 120 points. That leaves too few to fix the couplings, so there are no values. Spins that turn over or change size with their order don't follow a Heisenberg model.", "The remaining notes are on the crystal's structure and ground state.", "The crystal's relaxation moved far from the starting structure.", "The crystal's relaxation began in space group R-3m with 11 atoms in the primitive cell, and didn't keep that symmetry.", "The magnetic order is undecided, since the lowest states are too close to rank with confidence.", "The gap depends on the order: in r²SCAN+U and on the same k-points, another state, with opposed spins and no net moment, has a gap that is 0.16 eV wider.", "The crystal has moments on Rh, which has no U, and in our tests on such compounds so narrow a gap in r²SCAN+U was typically a seventh of HSE06's.", "The ground state leaves out spin–orbit coupling, which is strong on Rh, and can change or remove the moments, and with them the order and any gap."]}, "run_times": {"this_calculation": ["r²SCAN+U single point, 5 runs (11 atoms, 120 k-points, spin-polarised): 13 to 40 s each on 4 vCPUs, summing to 1.8 min.", "r²SCAN+U single point, 18 runs (22 atoms, spin-polarised): from 9 s to 75 s (both of those: 64 k-points) on 16 vCPUs, summing to 5.9 min.", "Together these used 1.7 vCPU-hours."]}}